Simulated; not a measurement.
{"formula": "Mg2Ag2Ga", "space_group": "C2/m", "property": "electric field gradients and quadrupole couplings", "method": {"name": "r²SCAN", "program": "dft", "known_error": "In our tests on 74 crystals, 83 quadrupole couplings of various elements lay typically 10% from the measured ones, and within 25% four times in five, though small ones can be far off."}, "notes": ["The gradients are for atoms at rest. Vzz is the tensor's principal value of largest size. A coupling is the size of eQVzz/h, for the isotope's tabulated quadrupole moment Q (Stone, IAEA, INDC(NDS)-0833, 2021). A site's number counts its element's sites in the structure's order."], "caution": "Some of these results are doubtful; see the notes after them.", "structure": {"cell": {"a": 10.746, "b": 3.049, "c": 11.806, "beta": 110.33}, "sites": [["Mg", "4i", 0.0459, 0, 0.1861], ["Mg", "4i", 0.1981, 0, 0.5976], ["Ag", "4i", 0.3609, 0, 0.9816], ["Ag", "4i", 0.4672, 0, 0.6078], ["Ga", "4i", 0.3164, 0, 0.196]], "relaxed_in": "r²SCAN", "starting_structure": "a calculated one from the Alexandria database"}, "values": {"sites": {"Mg1": {"Vzz_1e21_V_per_m2": 0.44, "asymmetry": 0.58, "isotope": "25Mg", "quadrupole_coupling_size_MHz": 2.13, "highest_NQR_line_MHz": 0.605}, "Mg2": {"Vzz_1e21_V_per_m2": 0.21, "asymmetry": 0.88, "isotope": "25Mg", "quadrupole_coupling_size_MHz": 0.995, "highest_NQR_line_MHz": 0.268}, "Ag1": {"Vzz_1e21_V_per_m2": 2.36, "asymmetry": 0.9}, "Ag2": {"Vzz_1e21_V_per_m2": 3.72, "asymmetry": 0.98}, "Ga": {"Vzz_1e21_V_per_m2": 6.3, "asymmetry": 0.53, "Vzz_axis": "along b", "isotope": "69Ga", "quadrupole_coupling_size_MHz": 26.0, "highest_NQR_line_MHz": 13.6}}}, "ground_state": {"method": "r²SCAN", "program": "dft", "energy_above_hull_meV_per_atom": 30, "magnetic_order": "none"}, "notes_on_the_results": {"notes": ["By Löwdin's projections, Ga's p orbital along the axis of Vzz holds 0.80 electrons, and the two across it 1.15 each on average. These counts move charge from anions to cations, so they compare only between sites with like neighbours, and to about 0.03 electron. In our tests such counts followed large changes of a gradient, but not always those of about 10%.", "At Mg1, Mg2, Ag1 and Ag2, a coarser mesh of k-points may change the gradient by up to a quarter, or by 0.04 × 10²¹ V/m² where it is small.", "Where the asymmetry is near 1, Vzz's sign and axis say little."]}, "run_times": {"this_property": ["r²SCAN single point with electric field gradients, 2 runs (10 atoms): 25 s (1,152 k-points) and 53 s (3,024 k-points) on 16 vCPUs (AMD EPYC).", "r²SCAN single point (10 atoms, 540 k-points): 21 s on 16 vCPUs (AMD EPYC).", "Together these used 26 vCPU-minutes."]}}